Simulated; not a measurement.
{"formula": "C10H13NO", "space_group": "P1", "property": "effective masses", "method": {"name": "r²SCAN+rVV10 without spin–orbit coupling or phonons, as the bare bands' conductivity masses, averaged over each edge's carriers at 300 K", "program": "The DFT code and BoltzTraP2 26.3.1"}, "notes": ["A carrier's mass is the harmonic mean over directions.", "The distance to the next band is the least at one k-point, among the states within 0.1 eV of the edge.", "A density-of-states mass gives the effective density of states at 300 K, and can lie under the conductivity mass where a band isn't parabolic.", "Values are capped at 50 mₑ. A heavier mass is only rough, and the interpolation's noise can make it far too light.", "Coordinates of k are in the reciprocal axes of the conventional cell.", "The remaining notes are on the crystal's structure and ground state.", "In a crystal of molecules, the gap in r²SCAN+rVV10 was typically 35 to 45% narrower than by G₀W₀ in our tests."], "caution": "Some of these results are doubtful; see the notes after them.", "structure": {"cell": {"a": 5.194, "b": 9.316, "c": 9.653, "alpha": 94.76, "beta": 104.43, "gamma": 105.5}, "sites": [["C", "1a", 0, 0, 0], ["C", "1a", -0.0077, 0.143, 0.3704], ["C", "1a", 0.0304, 0.1455, 0.9366], ["C", "1a", 0.0888, 0.4237, 0.2757], ["C", "1a", 0.1437, 0.5744, 0.2218], ["C", "1a", 0.2581, 0.2454, 0.4136], ["C", "1a", 0.2777, 0.7012, 0.3514], ["C", "1a", 0.3059, 0.3847, 0.3667], ["C", "1a", 0.3315, 0.5834, 0.121], ["C", "1a", 0.3919, 0.7319, 0.0634], ["C", "1a", 0.6054, 0.0326, 0.7149], ["C", "1a", 0.6636, 0.4127, 0.831], ["C", "1a", 0.7039, 0.5515, 0.7828], ["C", "1a", 0.754, 0.1591, 0.8441], ["C", "1a", 0.7748, 0.1812, 0.2809], ["C", "1a", 0.7931, 0.3096, 0.79], ["C", "1a", 0.8228, 0.3204, 0.2334], ["C", "1a", 0.8758, 0.5899, 0.6937], ["C", "1a", 0.9635, 0.3488, 0.6992], ["C", "1a", 1.005, 0.4877, 0.6517], ["H", "1a", 0.0656, 0.2708, 0.6644], ["H", "1a", 0.1169, 0.2416, 0.0249], ["H", "1a", 0.1388, 0.5155, 0.5816], ["H", "1a", 0.1792, 0.1572, 0.8724], ["H", "1a", 0.2003, -0.0027, 0.0676], ["H", "1a", 0.2006, 0.7471, -0.0027], ["H", "1a", 0.1919, 0.8402, 0.497], ["H", "1a", 0.2294, 0.4901, 0.0307], ["H", "1a", 0.4291, 0.2177, 0.4848], ["H", "1a", 0.4911, 0.8274, 0.1517], ["H", "1a", 0.532, 0.7353, -0.0044], ["H", "1a", 0.5135, 0.4642, 0.4026], ["H", "1a", 0.525, 0.5647, 0.1808], ["H", "1a", 0.5284, 0.3838, 0.9004], ["H", "1a", 0.5659, 0.1032, 0.249], ["H", "1a", 0.5974, 0.6289, 0.8135], ["H", "1a", 0.6105, 0.1509, 0.9111], ["H", "1a", 0.6512, 0.3491, 0.1637], ["H", "1a", 0.6713, 0.8913, 0.5624], ["H", "1a", 0.8585, 0.9902, 0.0677], ["H", "1a", 0.9076, 0.6982, 0.6566], ["H", "1a", 0.8986, 0.7228, 0.3664], ["H", "1a", 0.9206, 0.901, 0.9153], ["H", "1a", 0.9738, 0.0057, 0.6893], ["H", "1a", 0.9443, 0.5871, 0.1618], ["H", "1a", 0.9546, 0.0344, 0.407], ["O", "1a", 0.3463, 0.9913, 0.6686], ["O", "1a", 0.5349, 0.7448, 0.4045], ["N", "1a", 0.1091, 0.7599, 0.4058], ["N", "1a", 0.7629, 0.973, 0.6525]], "relaxed_in": "r²SCAN+rVV10", "starting_structure": "a measured one from the Crystallography Open Database"}, "values": {"electron_mass_mₑ": 2.0, "electron_masses_by_direction_mₑ": {"along a": 0.83, "at 10° from the normal to the ab plane": 3.6, "normal to the ac plane": "over 50"}, "electron_density_of_states_mass_mₑ": 3.6, "effective_density_of_conduction_states_at_300_K_per_cm3": 1.7e+20, "conduction_bottom_at": "Γ", "distance_to_the_next_conduction_band_eV": 0.09, "hole_mass_mₑ": 7.6, "hole_masses_by_direction_mₑ": {"along [111]": 4.3, "at 4° from a": 8.5, "at 4° from [01−1]": 23}, "hole_density_of_states_mass_mₑ": 6.5, "effective_density_of_valence_states_at_300_K_per_cm3": 4.1e+20, "valence_top_at": "zone-boundary point k = (0, 0.5, −0.5)", "distance_to_the_next_valence_band_eV": 0.07}, "ground_state": {"method": "r²SCAN+rVV10", "program": "dft", "energy_above_hull_meV_per_atom": 106, "magnetic_order": "none"}, "notes_on_the_results": {"notes": ["Electrons, whose edge lies at Γ: 0.83 mₑ along a, 3.58 at 10° from the normal to the ab plane and 250 normal to the ac plane, with a harmonic mean of 2.01. Their density-of-states mass, with all bands and valleys, is 3.59 mₑ. At the edge's own wavevector, the next band lies 0.37 eV higher. Among the states within 0.1 eV of the edge, that vertical distance falls to about 0.09 eV.", "The remaining notes are on the crystal's structure and ground state.", "Its volume ends 6% smaller than in the measured structure from which it began. The calculation leaves out thermal and zero-point expansion."], "on_the_method": {"known_error": "We have no test on crystals of molecules or on bands as narrow as its holes', whose masses depend strongly on the functional, and whose real carriers often hop as small polarons."}}, "run_times": {"this_property": ["r²SCAN+rVV10 single point with band energies, 5 runs (50 atoms, 24 k-points): from 19 s (bands at 71 k-points) to 48 s (bands at 265 k-points) on 16 vCPUs, summing to 2.9 min.", "BoltzTraP2, band interpolation and Boltzmann transport (50 atoms, 7 bands, 601 irreducible k-points): 5 s on 4 vCPUs (AMD EPYC).", "Together these used 47 vCPU-minutes."]}}